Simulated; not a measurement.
{"formula": "MgNiPdZn", "space_group": "I-4m2", "property": "relaxed structure and formation energy", "method": {"name": "r²SCAN", "program": "dft", "known_error": "On alloys and other crystals with few anions or none in our tests, it missed measured formation enthalpies by 0.05 eV per atom and volumes by 1.5% on average. Its competing phases and elements may have used any of our builds. Put on one zero, their energies agreed within 0.13 meV per atom in nine of ten, but about one magnetic run in fifty ended in another state."}, "notes": ["A learned potential took the relaxation's first steps, and DFT finished it. No distortion of lower symmetry was looked for, except any that an order of spins or orbitals brings, so the crystal may be unstable against one.", "The hull is built from a list of measured and predicted phases of these elements, in the same method. Most of those were relaxed by a learned potential and then loosely by DFT, which in a few left the potential's cell as it was.", "In our tests the cohesive energies of 22 transition metals missed by 0.4 eV per atom on average, and a compound carries its elements' errors in proportion.", "The states at the Fermi level are averaged over about 0.1 eV.", "Our list of phases has no other structure of this formula, so none was compared."], "values": {"formation_energy_eV_per_atom": -0.396, "energy_above_hull_meV_per_atom": 90, "cohesive_energy_eV_per_atom": 3.38, "band_gap_eV": 0.0, "states_at_fermi_level_per_eV_per_atom": 0.24, "unenhanced_sommerfeld_coefficient_mJ_per_K2_per_mol_of_atoms": 0.57, "density_g_per_cm3": 7.76, "volume_Å3_per_atom": 13.62, "magnetic_order": "none", "dimensions_of_bonding": 3, "is_polar": false, "nearest_neighbours_Å": {"Mg–Ni": 2.62, "Mg–Pd": 2.62, "Ni–Zn": 2.62}, "neighbours": {"Mg": "4 Ni at 2.62 Å, 4 Pd at 2.62 Å and 4 Zn at 2.86 Å [cuboctahedron]", "Ni": "4 Mg at 2.62 Å, 4 Zn at 2.62 Å and 4 Pd at 2.86 Å [cuboctahedron]", "Pd": "4 Mg at 2.62 Å, 4 Zn at 2.62 Å and 4 Ni at 2.86 Å [cuboctahedron]", "Zn": "4 Ni at 2.62 Å, 4 Pd at 2.62 Å and 4 Mg at 2.86 Å [cuboctahedron]"}, "lowest_mixture_of_other_formulas": [{"formula": "MgPd", "space_group": "Pm-3m", "share_of_atoms": 0.5, "formation_energy_eV_per_atom": -0.717, "structure_is_from": "the Materials Project"}, {"formula": "NiZn", "space_group": "P4/mmm", "share_of_atoms": 0.5, "formation_energy_eV_per_atom": -0.254, "structure_is_from": "the Materials Project"}], "energy_above_that_mixture_meV_per_atom": 90}, "structure": {"cell": {"a": 4.041, "c": 6.674}, "sites": [["Mg", "2a", 0, 0, 0], ["Ni", "2c", 0, 0.5, 0.25], ["Pd", "2d", 0, 0.5, 0.75], ["Zn", "2b", 0, 0, 0.5]], "relaxed_in": "r²SCAN", "before_relaxation": {"source": "a calculated one from the Alexandria database", "space_group": "I-4m2", "cell": {"a": 4.05, "c": 6.914}, "sites": [["Mg", "2a", 0, 0, 0], ["Ni", "2c", 0, 0.5, 0.25], ["Pd", "2d", 0, 0.5, 0.75], ["Zn", "2b", 0, 0, 0.5]]}}, "notes_on_the_results": {"notes": ["The formation energy is relative to hcp Mg, ferromagnetic fcc Ni, fcc Pd (ferromagnetic in r²SCAN, unlike the real metal; the moments lower that metal by about 10 meV per Pd atom) and hcp Zn.", "No lower state came from starting with parallel or opposed spins."]}, "run_times": {"relaxation_and_ground_state": ["The learned potential PET-OMat, first guess at the structure, which DFT may not use (4 atoms): 9 s on 4 vCPUs (AMD EPYC).", "r²SCAN single point, 8 runs: from 6 s (4 atoms, 576 k-points, light settings) to 31 s (8 atoms, 288 k-points, spin-polarised, light settings) on 4 vCPUs (Intel Xeon), summing to 2.1 min.", "r²SCAN relaxation (4 atoms, 9×9×9 k-mesh, 5 steps): 13 s on 4 vCPUs (Intel Xeon).", "r²SCAN relaxation (4 atoms, 16×16×16 k-mesh, 6 steps): 9 s on 16 vCPUs (AMD EPYC).", "r²SCAN single point with band energies (4 atoms, 800 k-points, bands at 349 k-points): 23 s on 4 vCPUs (Intel Xeon).", "Together these used 14 vCPU-minutes."]}}